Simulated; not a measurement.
{"formula": "Ti2FeCo3", "space_group": "P-3m1", "property": "relaxed structure and formation energy", "method": {"name": "r²SCAN", "program": "dft", "known_error": "On magnetic metals in our tests, it missed measured formation enthalpies by 0.08 eV per atom and volumes by 2% on average. Its competing phases and elements may have used any of our builds. Put on one zero, their energies agreed within 0.13 meV per atom in nine of ten, but about one magnetic run in fifty ended in another state."}, "notes": ["A learned potential took the relaxation's first steps, and DFT finished it. No distortion of lower symmetry was looked for, except any that an order of spins or orbitals brings, so the crystal may be unstable against one.", "The hull is built from a list of measured and predicted phases of these elements, in the same method. Most of those were relaxed by a learned potential and then loosely by DFT, which in a few left the potential's cell as it was.", "In our tests the cohesive energies of 22 transition metals missed by 0.4 eV per atom on average, and a compound carries its elements' errors in proportion.", "The states at the Fermi level are averaged over about 0.1 eV.", "A label such as Co1 counts that element's sites, in the structure's order.", "The formation energy is relative to ω-Ti (lower in r²SCAN than its usual form), ferromagnetic bcc Fe and ferromagnetic fcc Co (lower in r²SCAN than its usual form).", "r²SCAN puts the magnetic metals Cr, Fe and Co too low in energy beside many of their compounds, so one that has been made can seem unstable, most of all where that element is among its competing phases. In our tests, the formation energies of CoSb, Co₂P, Zr₂Co, HfCo₂, FeGe, FeSi and Cr₃Si lay about 0.1 to 0.2 eV per atom above measured ones, but those of Pt's alloys with Cr or Fe (CrPt₃, FePt, FePt₃ and Fe₃Pt) lay about as far below.", "r²SCAN can give a metal moments that are too large, or that the real one lacks, and can choose the wrong order."], "values": {"formation_energy_eV_per_atom": -0.325, "energy_above_hull_meV_per_atom": 20, "cohesive_energy_eV_per_atom": 5.03, "band_gap_eV": 0.0, "states_at_fermi_level_per_eV_per_atom": 0.47, "unenhanced_sommerfeld_coefficient_mJ_per_K2_per_mol_of_atoms": 1.1, "density_g_per_cm3": 7.18, "volume_Å3_per_atom": 12.66, "magnetic_order": "ferromagnetic", "kind_of_order_is_decided_in_this_method": true, "net_moment_μB_per_formula_unit": 6.61, "dimensions_of_bonding": 3, "is_polar": false, "nearest_neighbours_Å": {"Ti–Co": 2.5, "Fe–Co": 2.54}, "neighbours": {"Ti": "8 Co at 2.50 to 2.58 Å, 3 Fe at 2.91 Å and 3 Ti at 2.99 Å", "Fe": "8 Co (2 at 2.54 and 6 at 2.55 Å) and 6 Ti at 2.91 Å", "Co1": "2 Fe at 2.54 Å, 6 Ti at 2.56 Å and 6 Co at 2.93 Å", "Co2": "5 Ti (1 at 2.50, 3 at 2.53 and 1 at 2.58 Å), 3 Fe at 2.55 Å and 6 Co (3 at 2.93 and 3 at 2.94 Å)"}, "lowest_mixture_of_other_formulas": [{"formula": "TiCo", "space_group": "Pm-3m", "share_of_atoms": 0.667, "formation_energy_eV_per_atom": -0.408, "structure_is_from": "the Materials Project"}, {"formula": "FeCo", "space_group": "Pm-3m", "share_of_atoms": 0.333, "formation_energy_eV_per_atom": -0.219, "structure_is_from": "the Materials Project"}], "energy_above_that_mixture_meV_per_atom": 20}, "structure": {"cell": {"a": 4.156, "c": 5.078}, "sites": [["Ti", "2d", "1/3", "2/3", 0.3238], ["Fe", "1a", 0, 0, 0], ["Co", "1b", 0, 0, 0.5], ["Co", "2d", "1/3", "2/3", 0.8323]], "relaxed_in": "r²SCAN", "before_relaxation": {"source": "a calculated one from the Alexandria database", "space_group": "P-3m1", "cell": {"a": 4.157, "c": 5.042}, "sites": [["Ti", "2d", "1/3", "2/3", 0.318], ["Fe", "1a", 0, 0, 0], ["Co", "1b", 0, 0, 0.5], ["Co", "2d", "1/3", "2/3", 0.8246]]}}, "notes_on_the_results": {"notes": ["Another structure of this formula, one built by analogy with a form of Zr₂FeCo₃, in space group R-3m, lies 89 meV per atom above the crystal."]}, "run_times": {"relaxation_and_ground_state": ["The learned potential PET-OMat, first guess at the structure, which DFT may not use (6 atoms): 12 s on 4 vCPUs (AMD EPYC).", "r²SCAN single point, 8 runs (6 atoms): from 6 s (144 k-points, spin-polarised) to 38 s (800 k-points, spin-polarised, light settings) on 4 vCPUs, summing to 2.7 min.", "r²SCAN single point, 8 runs (12 atoms, spin-polarised): from 7 s to 23 s (both of those: 400 k-points, light settings) on 16 vCPUs, summing to 1.9 min.", "r²SCAN relaxation, 3 runs (spin-polarised): from 10 s (6 atoms, 486 k-points, 7 steps) to 23 s (12 atoms, 252 k-points, 8 steps) on 16 vCPUs (AMD EPYC), summing to 46 s.", "r²SCAN single point with band energies (6 atoms, 1,152 k-points, bands at 330 k-points, spin-polarised): 9 s on 16 vCPUs (AMD EPYC).", "Together these used 56 vCPU-minutes."]}}